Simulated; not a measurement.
{"formula": "Ce6OsBr10", "space_group": "P-1", "property": "Mössbauer parameters", "of": {"nucleus": "189Os"}, "method": {"name": "r²SCAN", "program": "dft", "known_error": "These runs use the DFT code's usual PAW data, as the ground state did."}, "notes": ["The parameters are for atoms at rest. Velocities are for the γ ray of 36.2 keV. They are calculated without the U, on the structure and in the magnetic order that r²SCAN+U gave. The coupling is eQVzz, for the ground level's tabulated quadrupole moment Q of +860 mb (Stone, IAEA, INDC(NDS)-0833, 2021).", "The hyperfine field rests on the calculated magnetic order, leaves out its orbital and dipolar parts, which can be as large, and isn't given as a value. It has hardly been tested at this nucleus, and may be several times off.", "The isomer shift is against a source of ¹⁸⁹Ir, from the density at the nucleus by a straight line that is fitted to the measured shifts of 5 sites. So few sites, none of them in an alloy, make the known error itself unsure, and three of them are complex ions, which we calculated in salts of our own choice. We haven't compared this nucleus's calculated couplings with measured ones.", "Spin–orbit coupling is left out, which can move the gradients at and beside Ce and Os. In our tests it moved some heavy elements' by next to nothing, and Bi's in Bi₂Se₃ by over half.", "The gradients are those of the magnetic state, whose order, uneven filling of the orbitals or slight distortion can give a site a gradient or an asymmetry that the structure's symmetry forbids.", "The gradient at Os depends on how its open d shell is filled, which spin–orbit coupling, left out here, can change. In our tests on four salts of Fe with nearly degenerate d orbitals, the splittings were mostly 1.6 to 3 times too large.", "The remaining notes are on the crystal's structure and ground state.", "In our tests on UO₂, CeO₂ and CeF₃, the gap in r²SCAN+U was about 1 to 3 eV too narrow (against the measured gaps in Chen and Kaltsoyannis, J. Phys. Chem. C 126, 11426, 2022; Lukens et al., Chemical Science, 2023; and Itoh et al., Journal of Luminescence, 2009).", "r²SCAN+U can choose the wrong magnetic order, or give one to a crystal that really has none."], "caution": "The crystal's structure or ground state is in some doubt; see the notes after the results.", "values": {"sites": {"Os": {"isomer_shift_mm_per_s": -3.34, "quadrupole_coupling_mm_per_s": -39.04, "Vzz_1e21_V_per_m2": -54.8, "asymmetry": 0.12, "Vzz_axis": "towards a neighbouring Ce", "contact_hyperfine_field_T": null}}}, "structure": {"cell": {"a": 7.762, "b": 9.519, "c": 9.509, "alpha": 109.54, "beta": 97.29, "gamma": 106.93}, "sites": [["Ce", "2i", 0.0257, 0.7007, 0.9025], ["Ce", "2i", 0.1272, 0.0485, 0.7581], ["Ce", "2i", 0.3812, 0.1519, 0.1994], ["Os", "1a", 0, 0, 0], ["Br", "2i", 0.0904, 0.3712, 0.8295], ["Br", "2i", 0.1925, 0.7348, 0.6392], ["Br", "2i", 0.2551, 0.0839, 0.4614], ["Br", "2i", 0.3648, 0.4701, 0.2826], ["Br", "2i", 0.45, 0.8251, 0.0782]], "relaxed_in": "r²SCAN+U (U = 1 eV on Ce)", "starting_structure": "a guess, made by putting other elements into another crystal's structure, and relaxing or resizing it with learned potentials"}, "ground_state": {"method": "r²SCAN+U", "program": "dft", "energy_above_hull_meV_per_atom": 0, "magnetic_order": "antiferromagnetic", "kind_of_order_is_decided_in_this_method": false}, "notes_on_the_results": {"notes": ["At Os the calculation gives a contact hyperfine field of size 54.4 T.", "By Löwdin's projections in the DFT code, Os's d orbitals hold 7.01 electrons, and dxy + dx²−y² − (dxz + dyz)/2 − dz² is −0.01, with z along the axis of Vzz. These counts move charge from anions to cations, so they compare only between sites with like neighbours, and to about 0.03 electron. A positive imbalance makes Vzz more positive, but uneven p orbitals, which aren't counted, often outweigh it.", "The remaining notes are on the crystal's structure and ground state.", "The magnetic order is undecided, since the lowest states are too close to rank with confidence.", "The gap depends on the order: in r²SCAN+U and on the same k-points, another state, with a net moment of 8.0 μB per formula unit, has a gap that is 0.13 eV narrower.", "The electrons with a U may settle in several states, and this is the lowest that a search found in this cell."]}, "run_times": {"this_property": ["r²SCAN single point with electric field gradients (34 atoms, 40 k-points, spin-polarised): 2.1 min on 16 vCPUs (Intel Xeon).", "r²SCAN single point, 3 runs (34 atoms, spin-polarised): from 7.8 min (40 k-points) to 30 min (12 k-points) on 16 vCPUs, summing to 54 min.", "Together these used 15 vCPU-hours."]}}